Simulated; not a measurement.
{"formula": "Ca3AlN3", "space_group": "P2_1/c", "property": "electric field gradients and quadrupole couplings", "method": {"name": "r²SCAN", "program": "dft", "known_error": "In our tests on 74 crystals, 83 quadrupole couplings of various elements lay typically 10% from the measured ones, and within 25% four times in five, though small ones can be far off."}, "notes": ["The gradients are for atoms at rest. Vzz is the tensor's principal value of largest size. A coupling is the size of eQVzz/h, for the isotope's tabulated quadrupole moment Q (Stone, IAEA, INDC(NDS)-0833, 2021). A site's number counts its element's sites in the structure's order.", "The remaining notes are on the crystal's structure and ground state.", "The gap in r²SCAN is typically 20 to 30% too narrow, by our tests."], "caution": "Some of these results are doubtful; see the notes after them.", "values": {"sites": {"Ca1": {"Vzz_1e21_V_per_m2": 2.84, "asymmetry": 0.57, "isotope": "43Ca", "quadrupole_coupling_size_MHz": 2.8, "highest_NQR_line_MHz": 0.58}, "Ca2": {"Vzz_1e21_V_per_m2": 2.76, "asymmetry": 0.17, "isotope": "43Ca", "quadrupole_coupling_size_MHz": 2.73, "highest_NQR_line_MHz": 0.582}, "Ca3": {"Vzz_1e21_V_per_m2": -3.32, "asymmetry": 0.19, "isotope": "43Ca", "quadrupole_coupling_size_MHz": 3.27, "highest_NQR_line_MHz": 0.699}, "Al": {"Vzz_1e21_V_per_m2": 2.02, "asymmetry": 0.21, "Vzz_axis": "at 76° to its shortest bond (to N)", "isotope": "27Al", "quadrupole_coupling_size_MHz": 7.18, "highest_NQR_line_MHz": 2.13}, "N1": {"Vzz_1e21_V_per_m2": 1.45, "asymmetry": 0.97, "isotope": "14N", "quadrupole_coupling_size_MHz": 0.717, "highest_NQR_line_MHz": 0.71}, "N2": {"Vzz_1e21_V_per_m2": -1.5, "asymmetry": 0.51, "isotope": "14N", "quadrupole_coupling_size_MHz": 0.743, "highest_NQR_line_MHz": 0.651}, "N3": {"Vzz_1e21_V_per_m2": -1.25, "asymmetry": 0.64, "isotope": "14N", "quadrupole_coupling_size_MHz": 0.618, "highest_NQR_line_MHz": 0.563}}}, "structure": {"cell": {"a": 6.854, "b": 6.099, "c": 9.761, "beta": 93.83}, "sites": [["Ca", "4e", 0.076, 0.1419, 0.1495], ["Ca", "4e", 0.3529, 0.7175, 0.8047], ["Ca", "4e", 0.3729, 0.2069, 0.9238], ["Al", "4e", 0.1601, 0.5904, 0.0601], ["N", "4e", 0.1033, 0.0389, 0.3823], ["N", "4e", 0.2585, 0.6242, 0.5288], ["N", "4e", 0.3397, 0.0685, 0.6762]], "relaxed_in": "r²SCAN", "starting_structure": "a calculated one from the Materials Project"}, "ground_state": {"method": "r²SCAN", "program": "dft", "energy_above_hull_meV_per_atom": 0, "magnetic_order": "none"}, "notes_on_the_results": {"notes": ["By Löwdin's projections, Al's p orbital along the axis of Vzz holds 0.54 electrons, and the two across it 0.53 each on average. These counts move charge from anions to cations, so they compare only between sites with like neighbours, and to about 0.03 electron. In our tests an imbalance of under 0.2 electron followed the gradient poorly.", "Where the asymmetry is near 1, Vzz's sign and axis say little."]}, "run_times": {"this_property": ["r²SCAN single point with electric field gradients (28 atoms, 90 k-points): 10 s on 16 vCPUs (AMD EPYC).", "r²SCAN single point (28 atoms, 90 k-points): 14 s on 16 vCPUs (AMD EPYC).", "Together these used 6.4 vCPU-minutes."]}}